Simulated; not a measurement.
{"formula": "FeVO4·H2O", "space_group": "P-1", "property": "lattice thermal conductivity", "of": {"temperature_K": 600}, "method": {"name": "the phonons' Boltzmann equation with three-phonon, four-phonon and isotope scattering but none by spins, and wave-like tunnelling between branches, on forces from r²SCAN+U", "program": "The DFT code, phono3py 4.13 and FourPhonon 1.3, with our own scripts for the force constants", "known_error": "In our tests near 300 K, some in PBEsol, crystals that were too anharmonic for this method or had imaginary modes came out at 0.3 to 4 times the measured value."}, "notes": ["The forces are those of the antiferromagnetic state that was calculated, at 0 K. Heat that the spins carry is left out, and so is their scattering of phonons. That scattering would lower the lattice's part, above all where the spins are disordered. In our test at 300 K, MnF₂, MnO and MnTe, and NiO and Fe₂O₃ with a U, came out at 0.7 to 1.4 times their measured conductivities, but Cr₂O₃ at 3.4 times.", "An element's sites are numbered in the order in which the structure lists them.", "Wavevectors q are in the reciprocal axes of the conventional cell.", "The remaining notes are on the crystal's structure and ground state.", "In our tests on oxides, the gap in r²SCAN with a U missed measured ones by 0.5 eV on average, and was about as often too wide as too narrow.", "r²SCAN+U can choose the wrong magnetic order, or give one to a crystal that really has none."], "caution": "Some of these results are doubtful; see the notes after them.", "structure": {"cell": {"a": 5.478, "b": 5.654, "c": 6.654, "alpha": 100.65, "beta": 95.08, "gamma": 107.22}, "sites": [["Fe", "2i", 0.1354, 0.2206, 0.2006], ["V", "2i", 0.2407, 0.3772, 0.7454], ["O", "2i", 0.1192, 0.2631, 0.4956], ["O", "2i", 0.1237, 0.1365, 0.8811], ["O", "2i", 0.1456, 0.6334, 0.8353], ["O", "2i", 0.4095, 0.0344, 0.237], ["O", "2i", 0.4276, 0.5294, 0.2221], ["H", "2i", 0.3709, 0.8507, 0.2063], ["H", "2i", 0.4206, 0.8892, 0.8003]], "relaxed_in": "r²SCAN+U (U = 2.5 eV on Fe and 1 eV on V)", "starting_structure": "a measured one from the Crystallography Open Database"}, "values": {"conductivity_W_per_m_K": null}, "ground_state": {"method": "r²SCAN+U", "program": "dft", "energy_above_hull_meV_per_atom": 0, "magnetic_order": "antiferromagnetic"}, "notes_on_the_results": {"notes": ["The conductivity isn't settled, since at 600 K the calculated widths of its phonons are on average 66.6% of their frequencies, counting none as over 100%, and we trust this perturbation theory only up to 8%. Without four-phonon scattering, whose calculated rates are unsure once they are so high, the mean width would be 8.9%. The fitted force constants give no imaginary phonon.", "The solution itself came to 1.49 W/(m K), as a mean over directions. That and the figures below may be far off, and count as no values. In our tests, crystals that were too anharmonic mostly came out at 0.4 to 0.9 times their measured conductivities, but CuI at 4 times. The force constants were fitted to the forces in 70 randomly displaced supercells, with Born charges found by perturbation theory with PBEsol+U, on the crystal as relaxed in that, with a U of 3.5 eV on Fe and 2.4 eV on V.", "By direction, the solution came to 1.48 W/(m K) along a, 1.68 along b and 1.18 along c, and its principal values are 1.02, 1.46 and 2.00. The lowest lies 31° from the normal to a and b.", "The heat capacity is 3.20 MJ/(m³ K). In displacements as large as classical thermal motion's, the cubic forces are 23% of the harmonic ones. The strongest bonds set that figure, which says little of a loosely held atom. Over all the modes, most of which carry little heat, the phonons' widths are on average 66.6% of their frequencies, and would be 8.9% without four-phonon scattering. Four-phonon collisions make 70% of the scattering of those that carry the heat.", "Half of the heat is carried by phonons below 56 cm⁻¹, and nine tenths below 288, in a spectrum that reaches 3589 and whose widest gap runs from 1623 to 3450. Half is carried by free paths of over 3.7 nm, in modes that hold 0.36% of the heat capacity. Half is carried by phonons that are faster than 3.3 km/s, and half by those that live longer than 1.0 ps. These medians follow whichever modes still carry the heat, so more scattering can raise them.", "By frequency, in steps of 100 cm⁻¹ from zero, the shares of the heat are 77, 12, 2, 1, 0, 0, 0, 1, 3 and 5%. By branch, counted from the lowest at each wavevector, the first 6 carry 25, 40, 13, 2, 1 and 2%, and the other 48 together 18%.", "These are the 8 modes with the largest shares of the heat on this mesh of 441 wavevectors, each with its number of equivalent wavevectors, its frequency, speed and lifetime, and their joint share: branch 2 at q = (0, 0, 1/7), ×2, 23 cm⁻¹, 3.3 km/s, 17 ps, 8.3%; branch 2 at q = (1/9, 0, −1/7), ×2, 40 cm⁻¹, 4.1 km/s, 4.3 ps, 3.0%; branch 2 at q = (1/9, 0, 0), ×2, 29 cm⁻¹, 4.0 km/s, 4.4 ps, 3.0%; branch 1 at q = (1/9, 0, −1/7), ×2, 35 cm⁻¹, 3.9 km/s, 3.8 ps, 2.4%; branch 1 at q = (0, 0, 1/7), ×2, 19 cm⁻¹, 2.7 km/s, 7.3 ps, 2.4%; branch 2 at q = (0, 1/7, −1/7), ×2, 41 cm⁻¹, 3.9 km/s, 2.9 ps, 2.2%; branch 1 at q = (0, 1/7, 0), ×2, 27 cm⁻¹, 3.2 km/s, 3.5 ps, 1.9%; branch 2 at q = (0, 1/7, 0), ×2, 35 cm⁻¹, 3.8 km/s, 2.1 ps, 1.6%. The modes nearest Γ also stand for the longer waves that the mesh misses, so their shares, and those of the lowest frequencies, depend on the mesh. The four-phonon rates are sampled at random, so the lifetime and share of a mode that is scattered mostly that way can be far off.", "It would be 88% higher without four-phonon scattering, the same with one isotope of each element, and the same by relaxation times. Tunnelling between modes gives 75% of it, or 1.1 W/(m K), which is left out of the shares of the heat above. Our own correction for the longest sound waves, which phono3py's mesh samples poorly, gives 4% of the conductivity. In grains of 100 nm, whose walls scatter every phonon, it is 1.46 W/(m K), or 98% as much. That includes 1.1 W/(m K) of tunnelling, which was calculated again with the walls' scattering added to the modes' widths. Of the heat in those grains, tunnelling aside, half is carried below 58 cm⁻¹ and nine tenths below 436, and the lowest three branches carry 76%. With tunnelling, the conductivity within such a grain is 1.45 W/(m K) along a, 1.66 along b and 1.13 along c. Tunnelling isn't calculated again for the mean values without four-phonon scattering and with one isotope of each element, but is held at 1.1 W/(m K).", "By the fitted force constants, the lowest optical mode at Γ is 100 cm⁻¹, with 68% of its kinetic energy on O (28% on O4 and 16% on O1) and 26% on Fe; and the lowest mode of the waves that double the cell, at q = (0, 0, 1/2), is 61 cm⁻¹, with 44% of its kinetic energy on O (13% on O4), 32% on Fe and 22% on V. A mode can be low because its atoms are heavy, so these shares needn't show which atom is held most loosely.", "At 600 K its phonons are strongly damped. Heat then also shifts their frequencies, which is left out, and can change the value by a third or more. The widths and the four-phonon share may be too high, and the conductivity too low, since the crystal has stiff bonds, with phonons up to 3589 cm⁻¹, and where such bonds swing, as in a molecular ion, this method can overstate four-phonon scattering. Hydrogen's zero-point motion is large, and its effect on the force constants is left out. In our test, r²SCAN gave LiH 1.5 times its measured conductivity, and NaH 3 times a pressed pellet's.", "A separate calculation of its harmonic spectrum, by frozen waves, found no imaginary mode at its own wavevectors."]}, "run_times": {"this_property": ["Drawing of randomly displaced supercells: 4 s on 4 vCPUs (AMD EPYC).", "r²SCAN+U single point, 74 runs (spin-polarised): from 15 s (108 atoms, 2 k-points) to 95 s (180 atoms, 6 k-points) on 16 vCPUs (AMD EPYC), summing to 51 min.", "PBEsol+U single point, 2 runs (36 atoms, spin-polarised): 10 s (32 k-points) and 30 s (120 k-points) on 16 vCPUs (AMD EPYC).", "PBEsol+U relaxation (36 atoms, 32 k-points, spin-polarised, 7 steps): 31 s on 16 vCPUs (AMD EPYC).", "PBEsol+U single point with band energies, 2 runs (36 atoms, 120 k-points, spin-polarised): 37 s (bands at 53 k-points) and 43 s (bands at 108 k-points) on 16 vCPUs (AMD EPYC).", "PBEsol+U DFPT permittivity and Born charges with their ground state (36 atoms, 40 k-points, further k-points of its own for the field's response, spin-polarised): 67 s on 16 vCPUs (AMD EPYC).", "phono3py and FourPhonon, phonon Boltzmann transport with three-phonon scattering and randomly sampled four-phonon processes, after a fit of force constants to given forces (18 atoms, 441 three-phonon q-points): 32 min on 16 vCPUs (AMD EPYC).", "Together these used 23 vCPU-hours."]}}